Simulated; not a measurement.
{"material": "amorphous P₀.₆Mg₀.₄O₁.₉ on 4H-SiC", "family": "amorphous insulators on GaN and silicon carbide", "design": {"channel": "4H-SiC", "host": "P", "guest": "Mg", "share": 0.4, "nitrogen": 0}, "what": "one cell of amorphous P₀.₆Mg₀.₄O₁.₉", "formula": "Mg16O76P24", "method": "Quenched from the melt with the learned potential PET-MAD, which also gave the vibrations, and relaxed with its cell in r²SCAN (our DFT code). The gap with vibrations is from one snapshot, so its difference from the gap at rest is noisy. A gap is at Γ. It passes over one filled level for every 20 anions, and up to as many empty ones that are spread over fewer than ten atoms. The optical permittivity is from r²SCAN in VASP.", "check_against_measurements": {"summary": "Barriers for holes were compared with 18 photoemission values from three groups, mostly of simple oxides on GaN. A change of insulator within one group's values was 0.63 eV off, against 1.03 eV for predicting no change, but among the metal oxides alone it was hardly better than predicting no change. Barriers for electrons failed the same check (1.6 eV off, no better than no change), and oxynitrides, the interface's own dipole and the other properties are unchecked.", "properties": {"barrier for holes": {"bar": "missed, with an error in a change of 0.63 eV, where 0.5 was allowed and predicting no change gives 1.03", "least_change_taken_as_resolved": "0.65 eV"}}, "failed": {"barrier for electrons": "an error in a change of 1.63 eV, against a bar of 0.50 and 1.60 for predicting no change"}}, "known_limit": "Against 12 measured cases on GaN and SiC, ten of this method's conduction edges were within about 0.8 eV, as often high as low. MgO's was about 3 eV too low, and that of an oxide of Al and Ti 1.5 eV too high. So a change in the barrier for electrons between insulators was no better than predicting none.", "caveats": ["By our own rule, a cell is partly crystallised if its cations' strongest Bragg peak is over half a perfect crystal's. Glassy ones have 0.15 to 0.4 of it, and some lie between.", "The hybrid's gaps of these glasses can miss those of real films by about 2 eV either way. Silica's is 9.9 eV against a measured 8.9 (Afanas'ev and Stesmans, 2000), and MgO's barriers on GaN are 2.3 eV for holes and 0.1 for electrons, against a measured 1.2 and 2.8 (Supardan and colleagues, 2019)."], "quench_ps": 14.1, "partly_crystallised": false, "density_g_cm3": 2.373, "optical_permittivity_zz": 2.21, "gap_ev": {"r2scan": 5.294, "hse06": 6.432, "dielectric_dependent_pbe0": 9.348, "dielectric_dependent_pbe0_with_vibrations": 8.796}, "cations": {"Mg": {"anions_around": 4.688, "median_bond_angstrom": 2.005}, "P": {"anions_around": 4.0, "median_bond_angstrom": 1.539}}, "largest_force_left_ev_angstrom": 0.055, "structure_from_learned_potential": {"lattice_angstrom": [[11.95, 0.0, 0.0], [0.0, 11.95, 0.0], [0.0, 0.0, 11.95]], "sites_fractional": [["O", 0.1048, 0.7629, 0.697], ["P", 0.266, 0.1545, 0.6372], ["O", 0.8358, 0.5976, 0.1178], ["Mg", 0.0428, 0.2411, 0.514], ["Mg", 0.2803, 0.4915, 0.1544], ["O", 0.7819, 0.4013, 0.0671], ["O", 0.8207, 0.1111, 0.3535], ["Mg", 0.7216, 0.6662, 0.0067], ["Mg", 0.4229, 0.8881, 0.1693], ["O", 0.3411, 0.1839, 0.0857], ["O", 0.9569, 0.5223, 0.7606], ["O", 0.6739, 0.7043, 0.356], ["O", 0.324, 0.5513, 0.8129], ["O", 0.6104, 0.2495, 0.7646], ["P", 0.2375, 0.1075, 0.0355], ["O", 0.9716, 0.4434, 0.1596], ["O", 0.0787, 0.7645, 0.211], ["P", 0.875, 0.1067, 0.8866], ["O", 0.9668, 0.8098, 0.8432], ["O", 0.3597, 0.205, 0.5546], ["O", 0.611, 0.6106, 0.1213], ["P", 0.0167, 0.5586, 0.4348], ["O", 0.4966, 0.8604, 0.6213], ["Mg", 0.8086, 0.666, 0.2715], ["O", 0.7169, 0.2271, 0.2206], ["O", 0.322, 0.0547, 0.6915], ["Mg", 0.8719, 0.0459, 0.6514], ["Mg", 0.2285, 0.6562, 0.7093], ["O", 0.152, 0.104, 0.127], ["P", 0.8172, 0.1472, 0.2229], ["O", 0.2283, 0.6213, 0.2331], ["Mg", 0.0025, 0.3365, 0.2763], ["P", 0.5401, 0.3311, 0.8537], ["O", 0.848, 0.9752, 0.8851], ["O", 0.4044, 0.6662, 0.9744], ["P", 0.384, 0.3293, 0.5099], ["O", 0.4187, 0.3097, 0.8285], ["O", 0.3161, 0.185, 0.2978], ["O", 0.4981, 0.2447, 0.211], ["O", 0.7105, 0.2492, 0.4648], ["P", 0.5492, 0.7161, 0.3519], ["O", 0.972, 0.9226, 0.6647], ["P", 0.1406, 0.7818, 0.4582], ["O", 0.6183, 0.4356, 0.2394], ["P", 0.994, 0.8498, 0.2751], ["O", 0.5006, 0.6006, 0.3024], ["P", 0.9079, 0.8707, 0.947], ["P", 0.231, 0.2821, 0.3217], ["O", 0.2822, 0.3494, 0.4239], ["O", 0.159, 0.1269, 0.5731], ["O", 0.4919, 0.7137, 0.469], ["O", 0.9436, 0.127, 0.7795], ["P", 0.861, 0.4826, 0.8489], ["P", 0.6568, 0.129, 0.7821], ["O", 0.1497, 0.5088, 0.6844], ["O", 0.2915, 0.9951, 0.0069], ["O", 0.9072, 0.3022, 0.4084], ["O", 0.3687, 0.4112, 0.6014], ["O", 0.1164, 0.6464, 0.452], ["P", 0.0462, 0.8616, 0.7462], ["O", 0.9191, 0.6062, 0.375], ["O", 0.5533, 0.6594, 0.6583], ["O", 0.8965, 0.1524, 0.5378], ["O", 0.1966, 0.1667, 0.932], ["O", 0.4404, 0.4845, 0.143], ["O", 0.2276, 0.7943, 0.3529], ["O", 0.5074, 0.8365, 0.0428], ["O", 0.4355, 0.0413, 0.2121], ["O", 0.5756, 0.4477, 0.8231], ["Mg", 0.1151, 0.1231, 0.8026], ["P", 0.878, 0.4797, 0.0849], ["P", 0.4837, 0.7708, 0.9396], ["O", 0.5663, 0.0511, 0.8204], ["O", 0.2427, 0.5355, 0.0055], ["O", 0.4892, 0.3273, 0.4457], ["O", 0.7197, 0.0863, 0.6826], ["O", 0.7747, 0.5787, 0.8554], ["O", 0.024, 0.9678, 0.2536], ["Mg", 0.3046, 0.3945, 0.7513], ["P", 0.2085, 0.7437, 0.23], ["P", 0.0303, 0.4728, 0.6621], ["P", 0.4726, 0.7375, 0.6003], ["O", 0.9958, 0.9166, 0.0227], ["O", 0.3501, 0.7089, 0.6187], ["O", 0.9388, 0.1458, 0.9842], ["O", 0.5898, 0.7153, 0.8948], ["O", 0.2275, 0.2433, 0.7221], ["O", 0.8799, 0.8094, 0.2525], ["O", 0.5023, 0.812, 0.2875], ["O", 0.818, 0.7964, 0.9873], ["O", 0.93, 0.2053, 0.2036], ["O", 0.2208, 0.7116, 0.886], ["O", 0.8229, 0.3706, 0.8197], ["Mg", 0.2449, 0.8722, 0.9147], ["Mg", 0.6205, 0.5924, 0.7832], ["Mg", 0.9918, 0.0608, 0.1215], ["P", 0.5447, 0.532, 0.195], ["O", 0.933, 0.4956, 0.9608], ["O", 0.0247, 0.8269, 0.4046], ["O", 0.1209, 0.2353, 0.3608], ["O", 0.5747, 0.2934, 0.9686], ["O", 0.7513, 0.1505, 0.8794], ["O", 0.1273, 0.9439, 0.8081], ["O", 0.8126, 0.0458, 0.1513], ["Mg", 0.6081, 0.2965, 0.3397], ["Mg", 0.6464, 0.3226, 0.1067], ["O", 0.4136, 0.8396, 0.8552], ["O", 0.067, 0.4537, 0.3907], ["Mg", 0.4544, 0.9614, 0.7395], ["P", 0.2939, 0.6118, 0.9216], ["P", 0.8275, 0.2094, 0.4448], ["P", 0.4063, 0.1608, 0.1979], ["O", 0.0192, 0.3507, 0.6384], ["O", 0.2171, 0.3584, 0.2237], ["O", 0.2766, 0.8116, 0.1501], ["O", 0.9773, 0.5429, 0.5623]]}, "structure_after_r2scan": {"lattice_angstrom": [[11.704, 0.096, 0.045], [0.096, 11.639, -0.408], [0.045, -0.408, 12.078]], "sites_fractional": [["O", 0.1031, 0.7972, 0.6061], ["P", 0.2713, 0.1527, 0.641], ["O", 0.8635, 0.6116, 0.1107], ["Mg", 0.0594, 0.2369, 0.5002], ["Mg", 0.3036, 0.4922, 0.1511], ["O", 0.8049, 0.4085, 0.066], ["O", 0.8373, 0.1096, 0.3315], ["Mg", 0.737, 0.6718, 0.0096], ["Mg", 0.4269, 0.8755, 0.2107], ["O", 0.3536, 0.1831, 0.0732], ["O", 0.9544, 0.5265, 0.7511], ["O", 0.6855, 0.7107, 0.3937], ["O", 0.2556, 0.5173, 0.808], ["O", 0.6119, 0.2484, 0.7812], ["P", 0.2323, 0.1468, 0.022], ["O", 0.0038, 0.4494, 0.1426], ["O", 0.0854, 0.7454, 0.2527], ["P", 0.8856, 0.0985, 0.8738], ["O", 0.9818, 0.7961, 0.7878], ["O", 0.373, 0.2243, 0.5871], ["O", 0.6477, 0.6338, 0.1563], ["P", 0.9549, 0.5421, 0.4289], ["O", 0.5097, 0.8587, 0.6565], ["Mg", 0.789, 0.6647, 0.2647], ["O", 0.7217, 0.2226, 0.2084], ["O", 0.3314, 0.0499, 0.6832], ["Mg", 0.8552, 0.0686, 0.6328], ["Mg", 0.2772, 0.5653, 0.6556], ["O", 0.1599, 0.1132, 0.116], ["P", 0.8273, 0.1442, 0.2047], ["O", 0.2588, 0.6182, 0.254], ["Mg", 0.0071, 0.3449, 0.262], ["P", 0.5363, 0.3346, 0.8687], ["O", 0.865, 0.9622, 0.8683], ["O", 0.398, 0.6372, 0.913], ["P", 0.3869, 0.3341, 0.5185], ["O", 0.4146, 0.2981, 0.8529], ["O", 0.3206, 0.1703, 0.2851], ["O", 0.5011, 0.2463, 0.2097], ["O", 0.7157, 0.2484, 0.4504], ["P", 0.5602, 0.7289, 0.3823], ["O", 0.9384, 0.9255, 0.634], ["P", 0.077, 0.768, 0.4816], ["O", 0.6263, 0.4443, 0.2428], ["P", 0.9985, 0.8521, 0.2852], ["O", 0.5087, 0.617, 0.3137], ["P", 0.9363, 0.8548, 0.9088], ["P", 0.2419, 0.2787, 0.3177], ["O", 0.2792, 0.329, 0.4361], ["O", 0.1811, 0.1325, 0.5531], ["O", 0.4873, 0.7208, 0.4897], ["O", 0.9409, 0.1268, 0.7651], ["P", 0.8688, 0.478, 0.8437], ["P", 0.6543, 0.1245, 0.7995], ["O", 0.1138, 0.5601, 0.6226], ["O", 0.243, 0.0464, 0.9313], ["O", 0.915, 0.3079, 0.3951], ["O", 0.3661, 0.4388, 0.593], ["O", 0.9839, 0.6795, 0.467], ["P", 0.0319, 0.8779, 0.6993], ["O", 0.8552, 0.5481, 0.3557], ["O", 0.5718, 0.651, 0.663], ["O", 0.9043, 0.157, 0.519], ["O", 0.1889, 0.2486, 0.9599], ["O", 0.4652, 0.5174, 0.1306], ["O", 0.1923, 0.7273, 0.4289], ["O", 0.4356, 0.7851, 0.0717], ["O", 0.4491, 0.0324, 0.1806], ["O", 0.5579, 0.4518, 0.8309], ["Mg", 0.1149, 0.1304, 0.8303], ["P", 0.9047, 0.488, 0.0759], ["P", 0.4578, 0.7571, 0.9505], ["O", 0.5649, 0.0538, 0.8489], ["O", 0.2467, 0.5234, 0.0071], ["O", 0.4919, 0.3234, 0.4503], ["O", 0.7079, 0.0742, 0.6943], ["O", 0.7736, 0.5707, 0.8633], ["O", 0.0337, 0.9559, 0.2333], ["Mg", 0.2628, 0.3514, 0.8543], ["P", 0.2147, 0.7323, 0.2921], ["P", 0.0159, 0.4817, 0.6394], ["P", 0.4837, 0.7351, 0.6241], ["O", 0.0389, 0.8977, 0.9731], ["O", 0.3613, 0.7035, 0.6508], ["O", 0.9718, 0.129, 0.961], ["O", 0.5836, 0.7246, 0.922], ["O", 0.2145, 0.2267, 0.7389], ["O", 0.8822, 0.8062, 0.2793], ["O", 0.525, 0.8335, 0.3255], ["O", 0.8543, 0.7788, 0.9576], ["O", 0.9377, 0.2074, 0.1823], ["O", 0.197, 0.7097, 0.9107], ["O", 0.8375, 0.36, 0.8108], ["Mg", 0.2128, 0.8773, 0.9055], ["Mg", 0.6169, 0.5932, 0.7979], ["Mg", 0.0052, 0.0523, 0.106], ["P", 0.5623, 0.551, 0.2051], ["O", 0.9514, 0.4945, 0.9481], ["O", 0.0348, 0.8734, 0.4205], ["O", 0.122, 0.2413, 0.3395], ["O", 0.5808, 0.3101, 0.9806], ["O", 0.7601, 0.1437, 0.8902], ["O", 0.1188, 0.9507, 0.7613], ["O", 0.8281, 0.0363, 0.1298], ["Mg", 0.6091, 0.3008, 0.3357], ["Mg", 0.6685, 0.3343, 0.1073], ["O", 0.3996, 0.8488, 0.8818], ["O", 0.0598, 0.4826, 0.3843], ["Mg", 0.4461, 0.9653, 0.7679], ["P", 0.2664, 0.5997, 0.9129], ["P", 0.8367, 0.2128, 0.4269], ["P", 0.4153, 0.1556, 0.1861], ["O", 0.0412, 0.3558, 0.6266], ["O", 0.2517, 0.3638, 0.2318], ["O", 0.2781, 0.8382, 0.2749], ["O", 0.919, 0.5097, 0.5495]]}, "run_times": ["r²SCAN and HSE06 on the channel's crystal in our DFT code (8 atoms): 8 s on 16 vCPUs (Intel Xeon).", "melt, quench and vibrations of the glass with PET-MAD, 6 runs (116 atoms): 1,755 to 2,218 s each on 4 vCPUs (AMD EPYC).", "r²SCAN relaxation of the glass in our DFT code, 6 runs (116 atoms): 198 to 965 s each on 16 vCPUs (AMD EPYC, Intel Xeon).", "levels of the glass in our DFT code, once with HSE06 and twice with dielectric-dependent PBE0, 6 runs (116 atoms): 274 to 875 s each on 16 vCPUs (AMD EPYC, Intel Xeon).", "melt and quench of the insulator on the channel with PET-MAD, 10 runs (287 atoms): 833 to 3,033 s each on 16 vCPUs (AMD EPYC, Intel Xeon).", "r²SCAN relaxation of the stack in our DFT code, 10 runs (383 atoms): 229 to 535 s each on 16 vCPUs (AMD EPYC, Intel Xeon)."]}